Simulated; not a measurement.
{"formula": "Ag6Mo10O33", "space_group": "P-1", "property": "point defect", "of": {"defect": "interstitial Ag"}, "method": {"name": "r²SCAN supercell at one k-point, searched from several starting structures in PBEsol, corrected for its size, and set against HSE06's band edges", "program": "VASP 6.6.1, with our DFT code for the band edges and the permittivity, and pydefect 0.10.1 for the correction"}, "notes": ["Charges from +3 to −1 were calculated, in a supercell of 98 atoms whose images lie 9.5 Å apart. There, at one mean-value k-point, away from Γ, VASP relaxed ten defect structures with PBEsol, and then, with r²SCAN, the best at each charge that the defect held. A relaxation stops, often at its first step in the second functional, once it is predicted to gain under 4 meV more in the first or 8 meV in the second, and that gain is counted. One that runs out of steps may have up to 50 meV left. The size correction (after Kumagai and Oba) uses a static permittivity of 12 to 30 by axis.", "Where Ag has a partly filled d or f shell, its levels are less sure, since r²SCAN misplaces such a shell.", "Only its likeliest places were calculated, so a lower one may have been missed. Only the nearest neighbours are listed, so longer bonds may be left out. In such a compound of Mo, HSE06's gap may be too wide as well as too narrow, and the levels' depths err with it. The edges' error also passes into the formation energies of charged states, and of those with a shallow or localised carrier.", "The remaining notes are on the crystal's structure and ground state.", "r²SCAN puts Cu's and Ag's filled d levels too high, so such a compound's gap is typically 0.8 to 1.5 eV too narrow, and can close."], "caution": "Some of these results are doubtful; see the notes after them.", "structure": {"cell": {"a": 7.527, "b": 8.18, "c": 11.269, "alpha": 83.68, "beta": 77.36, "gamma": 74.75}, "sites": [["Ag", "2i", 0.1606, 0.478, 0.2098], ["Ag", "2i", 0.347, 0.0146, 0.2474], ["Ag", "2i", 0.494, 0.4472, 0.7621], ["Mo", "2i", 0.0678, 0.7647, 0.5074], ["Mo", "2i", 0.1505, 0.2041, 0.97], ["Mo", "2i", 0.182, -0.0007, 0.6842], ["Mo", "2i", 0.2904, 0.797, 0.9836], ["Mo", "2i", 0.4348, 0.2281, 0.4922], ["O", "1a", 0, 0, 0], ["O", "2i", 0.0302, 0.0115, 0.3764], ["O", "2i", 0.0373, 0.6201, 0.6264], ["O", "2i", 0.0993, 0.1713, 0.7742], ["O", "2i", 0.1054, 0.6686, 0.0218], ["O", "2i", 0.1787, 0.2122, 0.1181], ["O", "2i", 0.1778, 0.6512, 0.3814], ["O", "2i", 0.1864, 0.1756, 0.5188], ["O", "2i", 0.215, 0.8273, 0.7879], ["O", "2i", 0.2574, 0.3539, 0.8887], ["O", "2i", 0.2937, 0.8242, 0.5303], ["O", "2i", 0.327, 0.8006, 0.1301], ["O", "2i", 0.3484, 0.0065, 0.9208], ["O", "2i", 0.3915, 0.3826, 0.5917], ["O", "2i", 0.4049, 0.3306, 0.3531], ["O", "2i", 0.4432, 0.0148, 0.6216], ["O", "2i", 0.4839, 0.6509, 0.9147]], "relaxed_in": "r²SCAN", "starting_structure": "a calculated one from the Materials Project"}, "values": {"host_band_gap_eV": 3.12, "stable_charges": [1, 0], "further_charges_may_be_stable": true, "transition_levels": [{"charges": "+1/0", "above_valence_band_eV": 2.42, "below_conduction_band_eV": 0.7, "kind": "electron localised at the defect"}], "formation_energy_with_fermi_level_at_valence_band_top_eV": {"+1": -1.44, "0": 0.98}, "formation_energy_with_fermi_level_in_mid_gap_eV": 0.11, "growth_for_these_energies": {"chemical_potentials_from_elements_at_0_K_eV": {"Ag": 0.0}, "in_equilibrium_with": ["the phases into which the crystal would decompose, in its place", "elemental Ag", "solid MoO₃ from the Materials Project", "solid Ag₄Mo₅O₁₇ (structure by analogy)"]}, "unpaired_electrons": {"+1": 0, "0": 1}, "capture_of_a_carrier": {"charge_before": 0, "captures": "hole", "zero_phonon_line_eV": 2.42, "relaxation_energy_eV": 0.51, "mean_phonon_energy_meV": 79, "huang_rhys_factor": null, "classical_barrier_to_nonradiative_capture_eV": 1.79, "emission_peak_if_radiative_eV": 1.91, "emission_width_at_300_K_eV": 0.49}}, "ground_state": {"method": "r²SCAN", "program": "our DFT code", "energy_above_hull_meV_per_atom": 15, "magnetic_order": "none"}, "notes_on_the_results": {"notes": ["Aligned by the mean electrostatic potential, HSE06's valence-band top lies 0.76 eV below r²SCAN's, and its conduction-band bottom 0.36 eV above r²SCAN's, whose gap is 2.00 eV with the supercell's settings. Unless it is said below, a deep level stays put while those edges move, so its depth changes by that edge's shift.", "At the level (+1/0) the electron is localised on a single Mo (one with 6 O neighbours). Its energy is taken from the orbital that it fills, in the distorted cell with that orbital empty, since r²SCAN would spread it out, and moves with the conduction-band bottom from r²SCAN to HSE06. It isn't known whether the defect can turn negative, since no starting structure put a second electron into the first one's distortion.", "At a charge of +1, it has 4 O at 2.17 to 2.65 Å. At a charge of 0 the defect has the localised electron. 56% of its orbital is on one Mo, with 11% on one O and 6% on another Mo nearby. The first Mo's 6 bonds to O, of 1.70 to 2.27 Å, change by between −0.01 and +0.06 Å. Farther out, one Ag at 6.97 Å moves most, by 0.30 Å.", "By these energies the crystal can't form from O₂ at 1000 K and 1 bar (−1.10 eV for O), so, of the growths that its competing phases allow, the one that needs the least of that gas is taken, whether or not it is the best. These energies put the crystal 15 meV per atom above its competing phases of other formulas, which is within the functional's error, so it is taken as level with them, which narrows the chemical potentials' range or fixes them.", "At a charge of 0 the defect can capture a hole from the valence-band top, which frees 2.42 eV. The atoms then move, by 4.8 amu^½ Å in mass-weighted distance, and give 0.51 eV to phonons, so the emission peaks at 1.91 eV. Of that relaxation, 0.23 eV is the correction for the cell's size, mostly for the ions' polarisation beyond it. The motion and its forces are only those within the cell. By the forces that set off that motion, the phonons' mean energy is 79 meV, and so the Huang–Rhys factor is 6.5. That makes the band 0.47 eV wide at half its height in the cold, and 0.49 eV at 300 K. The two states' parabolas cross 1.8 eV up, which is the classical barrier to capture without light. Any error in HSE06's gap passes into these energies. Stiff modes rule the phonons' mean energy, and far softer ones the atoms' motion, so that Huang–Rhys factor can't be trusted. This isn't the light of a transition within Ag's own d or f shells, which wasn't calculated. The hole is taken from its band's edge, though by this method it first traps itself in this crystal, by 0.72 eV, which would lower the zero-phonon line by as much. In our tests in GaN, this method's emission peaks were 0.15 to 0.9 eV too low.", "By this method an electron also traps itself in the perfect crystal, by 0.36 eV, so no more than the rest of its depth binds it to the defect.", "With the Fermi level less than 1.44 eV above the valence-band top its energy is below zero, so it would form until it had pushed the Fermi level back."], "on_the_method": {"known_error": "This sort of defect wasn't checked systematically, but donors' levels deeper than 0.1 eV were 0.4 eV from measured ones on average, and anion vacancies' 0.6 eV; formation energies were 0.5 eV off for Schottky and Frenkel pairs, nearly all in halides, and a like calculation of neutral oxygen vacancies was 0.8 eV off."}}, "run_times": {"this_property": ["Our DFT code, r²SCAN single point (49 atoms, 18 k-points): 11 s on 16 vCPUs (AMD EPYC).", "Our DFT code, HSE06 single point with band energies (49 atoms, 18 k-points, bands at 4 k-points): 8.1 min on 32 vCPUs (AMD EPYC).", "Our DFT code, r²SCAN single point with band energies (49 atoms, 32 k-points, bands at 4 k-points): 18 s on 16 vCPUs (AMD EPYC).", "Our DFT code, r²SCAN DFPT Γ-point phonons, permittivity and Born charges with their ground state (49 atoms, 32 k-points, further k-points of its own for the field's response): 8.8 min on 16 vCPUs (AMD EPYC).", "Our DFT code, r²SCAN DFPT Γ-point phonons with their ground state (49 atoms, 96 k-points): 34 min on 16 vCPUs (AMD EPYC).", "pydefect, finite-size charge corrections, 17 runs: 2 to 6 s each on 4 vCPUs (Intel Xeon), summing to 62 s.", "Its runs, timed or not, include those on the perfect crystal, and any on an element, but not those behind its hull of competing phases."]}}